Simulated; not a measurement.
{"formula": "CsRb2PaS4", "space_group": "C2/m", "property": "orbital make-up of the electronic states", "method": {"name": "r²SCAN+rVV10, with Löwdin's projections of the states", "program": "our DFT code", "known_error": "In our tests on 61 crystals, our DFT code and VASP agreed within 0.05 eV on a centre and 1 point on a share nine times in ten, but another choice of orbitals often changes a share by 10 to 60% of itself, and typically moves a centre by 0.1 eV, or by 0.3 for an early metal's d and 0.7 for a metal's p."}, "notes": ["Our DFT code projects the states on free atoms' orbitals, made orthogonal by Löwdin's method, and our own script averages over energy, so counts and shares are approximate.", "A shell's centre is the mean energy of the middle 80% of its filled states, over all its element's atoms, and its marks are the means around their 10% and 90% points. Its count includes its share of the bonds, so a formally empty shell has one too.", "Energies are from the valence-band top, and states are counted down to −12 eV, or −17 for Cs 5p, Rb 4p, Pa 6d and S 3p. A shell may have gaps between its marks, so its centre is a mean and needn't be a level. Weight in a distant band can pull a mark far out, and the centre too.", "In reality the 5f states of Pa are much changed by spin–orbit coupling and by correlation, which are left out, so their figures are only a rough guide.", "The shares of the highest filled and the lowest empty state are means over any states that are degenerate with them. Those within 0.3 eV can differ, since a flatter band nearby can outweigh that state.", "The rest of the states lies in shells that aren't named, such as most elements' outer s, or in no orbital, as between the atoms. Most metals' empty p shells aren't projected on, so their neighbours' counts and shares take in part of that weight.", "The empty d shell of Cs isn't projected on, so the other atoms' shares take in part of that weight.", "The d shell of Pa is wide enough to take in part of the neighbours' states, so its weight in the filled states can be too high.", "These states are calculated without spin–orbit coupling, which would split Cs 5p and Rb 4p.", "The remaining notes are on the crystal's structure and ground state.", "Few compounds of Pa have been made, so a missing competing phase is likelier than usual.", "The gap in r²SCAN+rVV10 is typically 20 to 30% too narrow, by our tests.", "With spin–orbit coupling a gap in r²SCAN+rVV10 is usually too narrow, so it needn't be nearer the real one than the gap without."], "structure": {"cell": {"a": 14.873, "b": 4.214, "c": 8.31, "beta": 105.88}, "sites": [["Cs", "2a", 0, 0, 0], ["Rb", "4i", 0.2694, 0, 0.7605], ["Pa", "2d", 0, 0.5, 0.5], ["S", "4i", 0.0973, 0, 0.4186], ["S", "4i", 0.3888, 0, 0.2036]], "relaxed_in": "r²SCAN+rVV10", "starting_structure": "a calculated one from the Alexandria database"}, "values": {"filled_shells": {"Cs 5p": {"electrons_per_atom": 6.0, "centre_eV": -7.61, "lower_mark_eV": -7.9, "upper_mark_eV": -7.1}, "Rb 4p": {"electrons_per_atom": 6.0, "centre_eV": -10.33, "lower_mark_eV": -10.9, "upper_mark_eV": -10.0}, "Pa 6d": {"electrons_per_atom": 2.7, "centre_eV": null, "lower_mark_eV": null, "upper_mark_eV": -1.3}, "Pa 5f": {"electrons_per_atom": 1.7, "centre_eV": -0.87, "lower_mark_eV": -2.8, "upper_mark_eV": -0.4}, "S 3p": {"electrons_per_atom": 4.8, "centre_eV": -1.26, "lower_mark_eV": -2.5, "upper_mark_eV": -0.3}}, "shares_within_0.3_eV_of_the_valence_band_top_percent": {"S 3p": 92, "Pa 5f": 4, "Pa 6d": 1, "the rest": 4}, "shares_within_0.3_eV_of_the_conduction_band_bottom_percent": {"Pa 5f": 94, "S 3p": 2, "Pa 6d": 2, "the rest": 2}, "shares_of_the_highest_filled_state_percent": {"S 3p": 97, "the rest": 3}, "shares_of_the_lowest_empty_state_percent": {"Pa 5f": 95, "S 3p": 2, "the rest": 3}}, "ground_state": {"method": "r²SCAN+rVV10", "program": "our DFT code", "energy_above_hull_meV_per_atom": 3, "magnetic_order": "none"}, "notes_on_the_results": {"notes": ["Part of Pa 6d lies far down, among the s bands, which pull its lower mark down to −11.4 eV, and can pull its centre too, which comes out at −3.65 eV, so neither is given as a value.", "The highest energy at which Cs 5p holds most of the states is −7.25 eV, and the next band begins 4.25 eV above that. The highest energy at which Rb 4p holds most of the states is −9.75 eV, and the next band begins 1.75 eV above that."]}, "run_times": {"this_property": ["Our DFT code, r²SCAN+rVV10 single point with density of states (8 atoms, 144 k-points, 1,372-point k-mesh for the density of states): 30 s on 16 vCPUs (AMD EPYC)."]}}